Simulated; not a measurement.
{"material": "amorphous Sb₁₈Ge₁₄Te₅₁Se₁₇", "family": "infrared chalcogenide glasses", "design": {"base": "Te", "second": "Ge", "second_percent": 14, "third": "Se", "third_percent": 17, "fourth": "Sb", "fourth_percent": 18}, "nominal_atomic_percent": {"Ge": 14.0, "Sb": 18.0, "Se": 17.0, "Te": 51.0}, "method": "One cell of this glass, which learned potentials quenched from the melt and DFT then relaxed. One cell's values scatter about the glass's. The melts were cooled under a load, which was chosen to bring six trial glasses near their measured densities. So fast a quench leaves more disorder than a real glass has, and the composition may really crystallise or unmix. VASP then calculated the cells in r²SCAN+rVV10 at one k-point, without spin. A cell counts as relaxed if no force is over 0.15 eV/Å. A learned potential proposes how the ions follow a strain or a field, and directions in which it slides are pinned. That can leave one cell's modulus a fifth too high. The moduli are Voigt's averages, an upper bound. Neighbours are counted within 0.4 Å of the sum of their covalent radii but not across four-membered rings, and their means are over the atoms. The mean bond length averages each kind of bond's median. The formation energy is from the elements' crystals and molecules, whose runs had their own cutoff and k-meshes, with no correction. The electrons' responses are plain r²SCAN's. The spectrum is of independent electrons on a finer mesh, with the empty bands raised by HSE06's shift. Tauc's line is fitted where α is 100,000 to 400,000 per cm. The index is at 1550 nm, from that spectrum alone. The index leaves out the defects' absorption, below the Tauc gap or under 0.25 eV in r²SCAN. A nearly gapless cell's index can be a fifth from the others'.", "check_against_measurements": {"summary": "Against measurements on chalcogenide films and glasses, this method's mean error, and its root-mean-square error in a change, were: density 3% low and 4% (32 cases, and 1 with no value); Young's modulus 14% low and 20% (32 cases); index 7% high and 11% (18 cases); dielectric constant κ 4% high and 24% (8 cases, and 2 with no value); Tauc gap 22% low and 29% (27 cases). Over amorphous materials of all sorts, they were 1% high and 2% for 50 bond lengths, and 1% high and 13% for 53 coordination numbers. Between like materials the Tauc gap did no better than predicting no change. There were too few cases to judge dielectric constant κ. No formation energy or thermal conductivity was compared.", "properties": {"density": {"bar": "met", "least_change_taken_as_resolved": "10%"}, "Young's modulus": {"bar": "missed, with an error in a change of 20%, against a bar of 13% and 44% for predicting no change", "least_change_taken_as_resolved": "22%"}, "refractive index": {"bar": "missed, with an error in a change of 11%, against a bar of 3.5% and 22% for predicting no change", "least_change_taken_as_resolved": "13%"}, "mean bond length": {"bar": "missed, with an error in a change of 2.7% among films, against a bar of 2% and 22% for predicting no change", "least_change_taken_as_resolved": "4%"}, "mean coordination number": {"bar": "missed, with an error in a change of 13% (15% among films), against a bar of 10% and 69% for predicting no change", "least_change_taken_as_resolved": "17%"}}, "failed": {"Tauc gap, between like materials": "an error in a change of 29%, against a bar of 9% and 24% for predicting no change"}}, "atoms_in_the_cell": {"Ge": 14, "Sb": 18, "Se": 17, "Te": 51}, "density_g_per_cm3": 5.311, "youngs_modulus_gpa": 18.255, "mean_coordination": 2.56, "mean_bond_length_angstrom": 2.691, "formation_energy_ev_per_atom": -0.025, "static_dielectric_constant": 23.213, "refractive_index": 3.822, "tauc_gap_ev": 0.879, "bulk_modulus_gpa": 14.94, "shear_modulus_gpa": 7.041, "electronic_dielectric_constant": 12.62, "hse06_gap_between_levels_at_gamma_ev": 0.964, "failures": [], "structure_from_the_learned_potential": {"cubic_cell_side_angstrom": 14.831, "positions_angstrom": {"Ge": [[9.679, 9.247, 4.21], [11.179, 4.316, 7.879], [13.824, 5.492, 5.663], [1.506, 12.812, 9.92], [10.721, 11.71, 6.784], [4.47, 13.922, 3.964], [13.399, 1.609, 6.538], [12.533, 6.632, 1.892], [7.939, 3.385, 0.345], [8.745, 0.503, 14.316], [7.143, 10.593, 11.709], [5.152, 10.31, 0.65], [13.27, 13.308, 4.591], [1.102, 6.945, 14.002]], "Sb": [[14.016, 12.657, 12.897], [4.222, 3.948, 0.483], [5.543, 3.138, 4.098], [7.455, 6.522, 2.181], [12.927, 2.787, 0.878], [8.73, 0.21, 8.112], [2.858, 5.238, 7.065], [12.419, 7.664, 12.59], [6.851, 13.031, 6.187], [1.316, 5.217, 2.959], [9.265, 8.692, 0.001], [12.834, 10.055, 6.805], [2.831, 9.495, 3.122], [3.15, 4.59, 11.597], [14.705, 4.965, 9.606], [4.758, 3.141, 7.951], [6.403, 2.134, 11.743], [0.657, 9.082, 9.968]], "Se": [[8.889, 10.258, 6.245], [8.653, 4.218, 2.443], [11.942, 5.058, 0.082], [14.698, 3.642, 6.931], [13.743, 4.35, 3.554], [9.646, 2.637, 13.697], [2.598, 6.908, 9.947], [6.813, 3.52, 6.289], [2.765, 10.117, 0.616], [14.346, 12.069, 6.316], [14.348, 0.623, 4.574], [8.919, 4.775, 8.504], [6.827, 1.303, 0.701], [0.167, 7.285, 1.392], [11.743, 6.189, 6.489], [6.642, 5.021, 14.124], [4.794, 14.655, 6.202]], "Te": [[8.807, 10.561, 2.158], [13.579, 12.034, 2.317], [4.717, 0.571, 10.018], [10.367, 13.957, 0.964], [5.852, 4.53, 10.142], [1.846, 2.823, 9.825], [3.363, 11.012, 9.998], [13.453, 1.925, 12.985], [4.773, 7.933, 9.126], [0.255, 4.921, 12.583], [10.704, 13.564, 4.96], [3.657, 6.572, 14.386], [5.683, 9.526, 3.051], [4.938, 5.829, 3.38], [6.081, 8.911, 13.492], [10.837, 1.372, 2.409], [5.491, 12.679, 12.54], [3.051, 11.253, 7.025], [0.593, 9.248, 12.802], [14.512, 14.212, 0.824], [1.6, 14.389, 7.825], [12.032, 14.555, 12.163], [3.723, 2.168, 13.164], [11.254, 9.821, 11.204], [13.971, 11.653, 10.025], [8.636, 6.945, 4.708], [6.934, 13.416, 3.34], [3.198, 0.895, 2.554], [1.358, 3.296, 0.922], [4.907, 7.039, 6.358], [2.808, 3.181, 5.034], [2.504, 12.108, 4.175], [8.86, 7.329, 8.444], [10.887, 2.233, 6.303], [2.473, 13.835, 0.701], [5.837, 12.834, 0.494], [10.127, 12.78, 9.088], [9.911, 6.177, 12.616], [6.551, 13.457, 9.279], [13.936, 0.404, 8.759], [9.204, 1.789, 10.366], [9.405, 11.087, 13.214], [12.299, 9.284, 4.14], [12.045, 9.007, 0.397], [7.998, 14.23, 12.052], [8.067, 7.53, 11.093], [12.301, 3.632, 10.149], [5.626, 10.492, 6.598], [1.433, 14.151, 12.118], [0.697, 7.357, 5.723], [12.911, 7.741, 9.61]]}}, "structure_relaxed_by_dft": {"cubic_cell_side_angstrom": 15.121, "positions_angstrom": {"Ge": [[9.81, 9.548, 4.232], [11.449, 4.356, 7.934], [14.11, 5.51, 5.669], [1.523, 13.088, 10.236], [10.839, 12.046, 6.793], [4.551, 14.31, 4.081], [13.701, 1.619, 6.646], [12.887, 6.729, 1.911], [8.048, 3.492, 0.353], [9.024, 0.63, 14.609], [7.061, 10.584, 12.121], [5.32, 10.589, 0.852], [13.51, 13.635, 4.639], [1.096, 6.938, 14.169]], "Sb": [[14.374, 12.846, 13.229], [4.265, 4.088, 0.408], [5.611, 3.374, 4.102], [7.573, 6.716, 2.205], [13.318, 2.781, 0.847], [8.763, 0.072, 8.399], [2.975, 5.317, 7.201], [12.598, 7.809, 12.951], [6.956, 13.322, 6.275], [1.279, 5.342, 2.91], [9.44, 8.978, 0.05], [12.942, 10.405, 6.837], [2.989, 9.829, 3.361], [3.199, 4.68, 11.696], [14.966, 5.039, 9.844], [4.778, 3.184, 8.007], [6.339, 2.183, 12.055], [0.729, 9.255, 10.255]], "Se": [[9.033, 10.545, 6.282], [8.71, 4.375, 2.465], [12.349, 5.106, 0.113], [14.968, 3.676, 6.99], [14.007, 4.401, 3.514], [9.861, 2.816, 14.083], [2.635, 7.009, 10.09], [6.814, 3.712, 6.339], [2.933, 10.289, 0.819], [14.552, 12.33, 6.341], [14.648, 0.619, 4.672], [9.132, 4.793, 8.353], [7.053, 1.348, 0.688], [0.215, 7.393, 1.276], [12.082, 6.247, 6.609], [6.702, 5.023, 14.335], [4.952, 14.991, 6.339]], "Te": [[8.929, 10.868, 2.172], [13.86, 12.386, 2.356], [4.8, 0.487, 10.353], [10.643, 14.406, 1.013], [5.894, 4.486, 10.284], [1.829, 2.89, 9.927], [3.46, 11.355, 10.192], [13.468, 1.934, 13.135], [4.843, 7.984, 9.182], [0.302, 4.829, 12.765], [10.938, 13.912, 4.99], [3.675, 6.674, 14.454], [5.846, 9.848, 3.28], [5.025, 6.075, 3.334], [6.367, 8.99, 14.191], [11.162, 1.525, 2.461], [5.187, 12.491, 12.838], [3.144, 11.646, 7.289], [0.655, 9.302, 13.117], [14.942, 14.5, 0.842], [1.633, 14.617, 8.101], [12.326, 14.67, 12.459], [3.747, 2.251, 13.402], [11.527, 9.834, 11.353], [14.314, 11.852, 10.369], [8.857, 7.184, 4.681], [6.981, 13.757, 3.405], [3.266, 0.936, 2.598], [1.357, 3.362, 0.836], [4.841, 7.266, 6.389], [2.892, 3.364, 5.078], [2.616, 12.492, 4.334], [9.232, 7.283, 8.92], [11.175, 2.218, 6.439], [2.622, 14.085, 0.802], [5.951, 13.076, 0.326], [10.306, 12.951, 9.169], [10.149, 6.237, 13.101], [6.624, 13.696, 9.579], [14.204, 0.405, 8.882], [9.334, 1.531, 10.773], [9.537, 11.219, 13.381], [12.443, 9.626, 4.177], [12.311, 9.186, 0.381], [8.322, 14.543, 12.368], [8.242, 7.36, 11.46], [12.488, 3.758, 10.27], [5.713, 10.821, 6.852], [1.448, 14.423, 12.449], [0.605, 7.42, 5.442], [13.341, 7.922, 9.825]]}}, "run_times": ["melt and quench on a learned NEP in LAMMPS, and an anneal on PET-MAD-S 1.6, 6 runs (100 atoms): 845 to 941 s each on 4 vCPUs (AMD EPYC, Intel Xeon).", "r²SCAN+rVV10 relaxation in VASP, 6 runs (100 atoms): 514 to 1,586 s each on 16 vCPUs (AMD EPYC, Intel Xeon).", "r²SCAN response to a field in VASP, 4 runs (100 atoms): 1,317 to 5,412 s each on 16 vCPUs (AMD EPYC, Intel Xeon).", "r²SCAN+rVV10 force constants in VASP, 4 runs (100 atoms): 605 to 1,102 s each on 16 vCPUs (AMD EPYC).", "r²SCAN+rVV10 elastic constants in VASP, 6 runs (100 atoms): 1,026 to 1,437 s each on 16 vCPUs (AMD EPYC, Intel Xeon).", "HSE06 levels in VASP, 4 runs (100 atoms): 170 to 281 s each on 16 vCPUs (AMD EPYC, Intel Xeon).", "r²SCAN optical spectrum in VASP, 4 runs (100 atoms): 414 to 620 s each on 16 vCPUs (Intel Xeon)."]}